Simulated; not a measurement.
{"formula": "Hf5MnRh4", "space_group": "P4/mmm", "property": "plasma frequency and Fermi velocity", "method": {"name": "r²SCAN", "program": "The DFT code and BoltzTraP2 26.3.1", "known_error": "In our tests on 28 metals, its plasma frequencies missed the measured ones by 13% in the median and were mostly too high, most of all in the magnets Fe and FeSn, at 1.7 and 2.6 times the measured."}, "notes": ["BoltzTraP2 interpolated the bands from 5400 irreducible k-points. The sums over the Fermi surface are at 300 K, without spin–orbit coupling. The plasma frequency is Drude's, unscreened. All electrons are taken to have one mean free path λ, which isn't calculated. Correlations that make electrons heavier are left out."], "values": {"plasma_frequency_eV": 5.14, "rms_fermi_velocity_1e5_m_per_s": 5.43, "resistivity_times_mean_free_path_1e-16_ohm_m2": 10.4, "lowest_plasma_frequency_eV": 3.09, "highest_plasma_frequency_eV": 5.91, "resistivity_times_mean_free_path_along_best_axis_1e-16_ohm_m2": 7.96, "resistivity_times_mean_free_path_along_worst_axis_1e-16_ohm_m2": 27.1}, "structure": {"cell": {"a": 3.271, "c": 15.781}, "sites": [["Hf", "1a", 0, 0, 0], ["Hf", "2g", 0, 0, 0.2015], ["Hf", "2g", 0, 0, 0.4048], ["Mn", "1d", 0.5, 0.5, 0.5], ["Rh", "2h", 0.5, 0.5, 0.1002], ["Rh", "2h", 0.5, 0.5, 0.2987]], "relaxed_in": "r²SCAN", "starting_structure": "a calculated one from the Alexandria database"}, "ground_state": {"method": "r²SCAN", "program": "dft", "energy_above_hull_meV_per_atom": 49, "magnetic_order": "none"}, "notes_on_the_results": {"notes": ["The plasma frequency is 5.91 eV in the ab plane and 3.09 along c, with a root mean square of 5.14. On their own k-mesh, these sums have 0.58 states per eV and atom at the Fermi level.", "The resistivity times λ is 7.96 × 10⁻¹⁶ Ω m² in the ab plane and 27.1 along c, with a harmonic mean of 10.4."]}, "run_times": {"this_property": ["r²SCAN single point with band energies (10 atoms, 288 k-points, bands at 56 k-points): 15 s on 4 vCPUs (AMD EPYC).", "r²SCAN single point with band energies, 15 runs (10 atoms, 288 k-points): from 12 s (bands at 128 k-points) to 58 s (bands at 1,080 k-points) on 16 vCPUs (Intel Xeon), summing to 9.2 min.", "BoltzTraP2, band interpolation and Boltzmann transport, 5 runs (10 atoms, 9 bands): from 5 s (56 irreducible k-points) to 28 s (1,965 irreducible k-points) on 4 vCPUs (AMD EPYC), summing to 53 s.", "BoltzTraP2, band interpolation and Boltzmann transport (10 atoms, 9 bands, 5,400 irreducible k-points): 2.3 min on 32 vCPUs (AMD EPYC).", "Together these used 3.7 vCPU-hours."]}}